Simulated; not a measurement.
{"formula": "Rb4NaI5", "space_group": "R-3m", "property": "spin–orbit splittings at the band edges", "method": {"name": "r²SCAN with spin–orbit coupling", "program": "dft", "known_error": "In our tests on 11 semiconductors with no atom heavier than tellurium, r²SCAN's split-off energies were typically 5% under the measured ones (in Carrier and Wei, arXiv:cond-mat/0403409), while its gaps are usually too narrow, and its spin splittings have had only one test against measurement (Sakano et al., arXiv:1205.3005)."}, "notes": ["The bands, and so the gap, were made self-consistent with spin–orbit coupling, with no atom moved.", "The crystal has an inversion, which with time reversal keeps every level twofold, so no band's spins are split.", "The remaining notes are on the crystal's structure and ground state.", "The gap of a halide in r²SCAN+rVV10 is typically 25 to 35% too narrow, by our tests.", "With spin–orbit coupling a gap in r²SCAN+rVV10 is usually too narrow, so it needn't be nearer the real one than the gap without."], "caution": "Some of these results are doubtful; see the notes after them.", "values": {"r²SCAN_gap_without_the_coupling_eV": 4.4, "r²SCAN_gap_with_the_coupling_eV": 4.11, "valence_top_at": "Γ", "conduction_bottom_at": "Γ", "valence_spin_splitting_meV": 0, "valence_spin_splitting_coefficient_α_eV_Å": 0, "conduction_spin_splitting_meV": 0, "conduction_spin_splitting_coefficient_α_eV_Å": 0}, "structure": {"cell": {"a": 4.999, "c": 62.649}, "sites": [["Rb", "6c", 0, 0, 0.2017], ["Rb", "6c", 0, 0, 0.395], ["Na", "3a", 0, 0, 0], ["I", "3b", 0, 0, 0.5], ["I", "6c", 0, 0, 0.0966], ["I", "6c", 0, 0, 0.3068]], "relaxed_in": "r²SCAN+rVV10", "starting_structure": "a calculated one from the Alexandria database"}, "ground_state": {"method": "r²SCAN+rVV10", "program": "dft", "energy_above_hull_meV_per_atom": 13, "magnetic_order": "none"}, "notes_on_the_results": {"notes": ["Without the coupling, the valence edge at Γ has three levels within 53 meV. With it, the second pair of levels there lies 32 meV lower than the first, and the third 156 meV lower. The closest fit to one threefold level has a split-off energy of 134 meV. That doesn't count as a value, since without the coupling another level lies only 113 meV beyond them, and may be among those pairs.", "Without the coupling, the conduction edge isn't a threefold level that lies clear of the other bands, so it gets no split-off energy."]}, "run_times": {"this_property": ["r²SCAN single point, 2 runs (10 atoms): 6 s (25 k-points) and 9 s (121 k-points) on 4 vCPUs.", "r²SCAN single point with band energies, 2 runs (10 atoms, 25 k-points): 6 s (bands at 3 k-points) and 15 s (bands at 39 k-points) on 4 vCPUs.", "r²SCAN+SOC single point with band energies (10 atoms, 25 k-points, with a search for the band edges over many further k-points): 18 s on 16 vCPUs (Intel Xeon).", "Together these used 7.2 vCPU-minutes."]}}